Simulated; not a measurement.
{"formula": "Zr2PtAl3", "space_group": "P6_3/mmc", "property": "orbital make-up of the electronic states", "method": {"name": "r²SCAN, with Löwdin's projections of the states", "program": "our DFT code", "known_error": "In our tests on 61 crystals, our DFT code and VASP agreed within 0.05 eV on a centre and 1 point on a share nine times in ten, but another choice of orbitals often changes a share by 10 to 60% of itself, and typically moves a centre by 0.1 eV, or by 0.3 for an early metal's d and 0.7 for a metal's p."}, "notes": ["Our DFT code projects the states on free atoms' orbitals, made orthogonal by Löwdin's method, and our own script averages over energy, so counts and shares are approximate.", "A shell's centre is the mean energy of the middle 80% of its filled states, over all its element's atoms, and its marks are the means around their 10% and 90% points. Its count includes its share of the bonds, so a formally empty shell has one too.", "Energies are from the Fermi level, and states are counted down to −12 eV, or −17 for Zr 4d and Al 3p. A shell may have gaps between its marks, so its centre is a mean and needn't be a level. Weight in a distant band can pull a mark far out, and the centre too.", "Densities of states are of both spins, and are converged to about 5%, except beside narrow peaks and in dips. Those at the Fermi level are averaged over about 0.1 eV, so beside a steep edge they take in its tail.", "The rest of the states lies in shells that aren't named, such as most elements' outer s, or in no orbital, as between the atoms. Most metals' empty p shells aren't projected on, so their neighbours' counts and shares take in part of that weight.", "These states are calculated without spin–orbit coupling, which would split Pt 5d."], "caution": "The crystal's structure or ground state is in some doubt; see the notes after the results.", "values": {"filled_shells": {"Zr 4d": {"electrons_per_atom": 3.1, "centre_eV": -1.67, "lower_mark_eV": -5.1, "upper_mark_eV": -0.2}, "Pt 5d": {"electrons_per_atom": 8.9, "centre_eV": -4.09, "lower_mark_eV": -5.5, "upper_mark_eV": -2.2}, "Al 3p": {"electrons_per_atom": 2.3, "centre_eV": -3.41, "lower_mark_eV": -7.3, "upper_mark_eV": -0.8}}, "states_at_the_fermi_level_per_eV_per_atom": 0.56, "mean_states_per_eV_per_atom_in_ranges_from_the_fermi_level": {"−1.5 to 0 eV": 0.69, "−0.3 to 0 eV": 0.83, "0 to 0.3 eV": 0.46, "0 to 1.5 eV": 0.42}, "shares_at_the_fermi_level_percent": {"Zr 4d": 65, "Al 3p": 18, "Pt 5d": 8, "the rest": 9}, "states_at_the_fermi_level_per_eV_per_atom_of_its_element": {"Zr 4d": 1.09, "Pt 5d": 0.28, "Al 3p": 0.2}}, "structure": {"cell": {"a": 5.327, "c": 8.396}, "sites": [["Zr", "4f", "1/3", "2/3", 0.0676], ["Pt", "2a", 0, 0, 0], ["Al", "6h", 0.831, 0.662, 0.25]], "relaxed_in": "r²SCAN", "starting_structure": "a calculated one from the Alexandria database"}, "ground_state": {"method": "r²SCAN", "program": "our DFT code", "energy_above_hull_meV_per_atom": 0, "magnetic_order": "antiferromagnetic"}, "notes_on_the_results": {"notes": ["Within 1.5 eV of the Fermi level the density of states, per eV and atom and averaged over about 0.1 eV, is highest (1.01) at −0.35 eV. It stays above half of that from −0.68 to +0.08 eV. Within 1.5 eV of the Fermi level it is lowest (0.22) at +1.25 eV.", "The remaining notes are on the crystal's structure and ground state.", "DFT often gives a metal weak moments that the real one lacks, so this one's may not be real.", "In its magnetic order, a distortion shifts atoms by up to 0.01 Å, which is averaged out in the structure that is given."]}, "run_times": {"this_property": ["Our DFT code, r²SCAN single point with density of states (24 atoms, 140 k-points, 728-point k-mesh for the density of states, spin-polarised): 84 s on 16 vCPUs (AMD EPYC)."]}}